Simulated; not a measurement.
{"formula": "BaCN2", "space_group": "R-3c", "property": "surface energy and band edges", "of": {"face": "(1 1 -2 0)", "termination": "2 N, with Ba2C2 at 0.50 Å beneath it as cut"}, "method": {"name": "r²SCAN on a slab, with HSE06 for the band edges that are marked so", "program": "dft", "known_error": "In our tests on ten faces, ionisation energies were on average 0.4 eV off in HSE06 and 0.8 in r²SCAN, and up to 1.1 and 1.7 too low (MgO), and seven faces' affinities 0.3 and 0.4 eV off on average, and up to 0.9 and 1.2; the surface energy is untested."}, "notes": ["The band edges are the crystal's own, and leave out the face's states in the gap.", "The cut breaks 6.2 Ba–C (3.17 Å) and 6.2 Ba–N (2.88 Å) bonds per nm², for the two new faces together.", "The slab is bare and stoichiometric. A learned potential (PET-OMat) chose its cut and starting positions, from which r²SCAN relaxed it, with its middle held. A reconstruction may have been missed.", "The remaining notes are on the crystal's structure and ground state.", "A real form can lie above another if it is made at high pressure or temperature. DFT can also misrank two forms, as r²SCAN puts rutile above anatase, and hcp Co above bcc.", "The gap in r²SCAN is typically 20 to 30% too narrow, by our tests."], "values": {"surface_energy_J_per_m2": 0.23, "ionisation_energy_eV": 4.33, "electron_affinity_eV": 1.75, "ionisation_energy_hse06_eV": 4.82, "electron_affinity_hse06_eV": 1.54, "gap_at_face_eV": 2.42, "filled_surface_states_above_valence_top_eV": 0.15, "tensile_surface_stress_averaged_over_directions_N_per_m": 0.3, "outer_atoms_move_out_from_slab_middle_A": {"N": -0.12}}, "structure": {"cell": {"a": 14.879, "c": 7.522}, "sites": [["Ba", "18e", 0.2084, 0, 0.25], ["C", "18e", 0.783, 0, 0.25], ["N", "36f", 0.0465, 0.2392, 0.8931]], "relaxed_in": "r²SCAN", "starting_structure": "a calculated one from the Materials Project", "slab": {"atoms": 72, "thickness_A": 22.3, "surface_cell": {"a": 7.52, "b": 8.95, "gamma": 73.7}}}, "ground_state": {"method": "r²SCAN", "program": "dft", "energy_above_hull_meV_per_atom": 53, "magnetic_order": "none"}, "notes_on_the_results": {"notes": ["The remaining notes are on the crystal's structure and ground state.", "The crystal lies 53 meV per atom above another structure of this formula, one from our own calculations in space group I4/mcm."]}, "run_times": {"this_property": ["The learned potential PET-OMat, first guess at the structure, which DFT may not use (24 atoms): 10 s on 4 vCPUs (AMD EPYC).", "The learned potential PET-OMat, screening and relaxations of candidate slabs, 4 runs: from 1.9 min (at most 128 atoms, 1 face) to 9.4 min (at most 128 atoms, 14 faces) on 16 vCPUs, summing to 22 min.", "r²SCAN relaxation in a fixed cell, 7 runs (cell with vacuum): from 17 s (48 atoms, 6 k-points, 5 steps) to 5.5 min (96 atoms, 3 k-points, 21 steps) on 16 vCPUs, summing to 13 min.", "r²SCAN single point, 5 runs: from 22 s to 66 s (both of those: 24 atoms, 36 k-points) on 4 vCPUs, summing to 2.9 min.", "r²SCAN single point, 8 runs (cell with vacuum): from 11 s (72 atoms, 2 k-points) to 89 s (144 atoms, 3 k-points) on 16 vCPUs (Intel Xeon), summing to 5.5 min.", "r²SCAN single point with band energies, 3 runs (cell with vacuum): from 50 s (72 atoms, 9 k-points, bands at 20 k-points) to 3.6 min (120 atoms, 6 k-points, bands at 14 k-points) on 16 vCPUs (Intel Xeon), summing to 7.2 min.", "r²SCAN single point with band energies (24 atoms, 3×3×3 k-mesh, bands at 1 k-point): 20 s on 4 vCPUs (Intel Xeon).", "HSE06 single point with band energies (24 atoms, 3×3×3 k-mesh, bands at 2 k-points): 34 s on 16 vCPUs (Intel Xeon).", "HSE06 single point, 3 runs (cell with vacuum): from 55 s (48 atoms, 4 k-points) to 4.0 min (96 atoms, 2 k-points) on 16 vCPUs (Intel Xeon), summing to 6.2 min.", "Together these used 15 vCPU-hours.", "These runs were for 4 cuts of its faces together."]}}